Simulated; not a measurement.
{"formula": "MoO3", "space_group": "Pnma", "property": "point defect", "of": {"defect": "Mo vacancy"}, "method": {"name": "r²SCAN+rVV10 supercell at one k-point, searched from several starting structures in PBEsol, corrected for its size, and set against HSE06's band edges", "program": "VASP 6.6.1, with our DFT code for the band edges and the permittivity, and pydefect 0.10.1 for the correction", "known_error": "This sort of defect wasn't checked systematically, but donors' levels deeper than 0.1 eV were 0.4 eV from measured ones on average, and anion vacancies' 0.6 eV; formation energies were 0.5 eV off for Schottky and Frenkel pairs, nearly all in halides, and a like calculation of neutral oxygen vacancies was 0.8 eV off."}, "notes": ["Charges from +2 to −6 were calculated, in a supercell of 128 atoms whose images lie 10.7 Å apart. There, at one mean-value k-point, away from Γ, VASP relaxed 73 defect structures with PBEsol, and then, with r²SCAN+rVV10, the best at each charge that the defect held. A relaxation stops, often at its first step in the second functional, once it is predicted to gain under 4 meV more in the first or 8 meV in the second, and that gain is counted. One that runs out of steps may have up to 50 meV left. The size correction (after Kumagai and Oba) uses a static permittivity of 7 to 29 by axis.", "Each charge's spin was chosen at a k-point that splits degenerate levels, and in PBEsol unless another came close there, so a higher one may be the true one. Only the nearest neighbours are listed, so longer bonds may be left out.", "The remaining notes are on the crystal's structure and ground state.", "A real form can lie above another if it is made at high pressure or temperature. DFT can also misrank two forms, as r²SCAN puts rutile above anatase, and hcp Co above bcc.", "The gap in r²SCAN+rVV10 is typically 20 to 30% too narrow, by our tests."], "caution": "Some of these results are doubtful; see the notes after them.", "structure": {"cell": {"a": 13.767, "b": 3.677, "c": 3.906}, "sites": [["Mo", "4c", 0.105, 0.25, 0.0779], ["O", "4c", 0.0889, 0.25, 0.5206], ["O", "4c", 0.2256, 0.25, 0.0345], ["O", "4c", 0.4338, 0.25, 0.4999]], "relaxed_in": "r²SCAN+rVV10", "starting_structure": "a measured one from the Crystallography Open Database"}, "values": {"stable_charges": null, "transition_levels": null, "formation_energy_with_fermi_level_at_valence_band_top_eV": null, "formation_energy_with_fermi_level_in_mid_gap_eV": null}, "ground_state": {"method": "r²SCAN+rVV10", "program": "our DFT code", "energy_above_hull_meV_per_atom": 24, "magnetic_order": "none"}, "notes_on_the_results": {"notes": ["The band edges are HSE06's, by our DFT code, 3.3 eV apart. Aligned by the mean electrostatic potential, HSE06's valence-band top lies 0.65 eV below r²SCAN+rVV10's, and its conduction-band bottom 0.31 eV above r²SCAN+rVV10's, whose gap is 2.32 eV with the supercell's settings. Unless it is said below, a deep level stays put while those edges move, so its depth changes by that edge's shift.", "The defect's levels aren't settled, since at a charge of −4 and −5 a run didn't finish or didn't settle.", "The study goes on without counting those runs of the defect, so none of the numbers below is settled. That leaves no calculated state at a charge of −4 and −5, though one there may be stable. It may lie far lower, so any formation energy below may be far too high, and any charge beyond those that were calculated is a guess. As the Fermi level rises through the gap, the defect's charge goes from +2 to +1, then −1, then −2, then −3. (+2/+1) lies 0.60 eV above the valence-band top and 2.68 eV below the conduction-band bottom. (+1/−1) lies 1.36 eV above the valence-band top and 1.91 eV below the conduction-band bottom. It takes more than one electron at once (negative U), and there the charge 0 lies 0.29 eV higher. (−1/−2) lies 1.48 eV above the valence-band top and 1.80 eV below the conduction-band bottom. (−2/−3) lies 3.09 eV above the valence-band top and 0.19 eV below the conduction-band bottom. At a charge of −3 the electron has a wide orbital made of the band's own states, so that electron's energy is counted from the conduction-band bottom, and moves with it from r²SCAN to HSE06.", "At a charge of −3, with three unpaired electrons and 62% of the atoms' spin on two O, one O atom nearby moves 1.2 Å, and then has 1 O at 1.21 Å. At a charge of −2, with two unpaired electrons and 97% of the atoms' spin on two O, one O atom nearby moves 1.2 Å, and then has 1 O at 1.21 Å. At a charge of −1, with one unpaired electron and 91% of the atoms' spin on two O, one O atom nearby moves 1.7 Å, into the empty site, and then has 1 O at 1.24 Å. At a charge of +1, with one unpaired electron and 85% of the atoms' spin on two O, one O atom nearby moves 2.0 Å, into the empty site, and then has 2 O at 1.34 to 1.59 Å, while one other O atom moves 1.5 Å, and 4 atoms have between them formed 2 O–O bonds of 1.26 to 1.34 Å. At a charge of +2, one O atom nearby moves 1.7 Å, into the empty site, and then has 1 O at 1.29 Å, while one other O atom moves 1.5 Å, and 4 atoms have between them formed 2 O–O bonds of 1.22 to 1.29 Å.", "Formation energy, not settled: 5.20 eV with the Fermi level in mid-gap (3.68 eV at the valence-band top and 1.74 eV at the conduction-band bottom), with a chemical potential, counted from the element at 0 K, of −6.05 eV for Mo, in equilibrium with solid Mo₉O₂₆ from the Materials Project. By these energies the crystal can't form from O₂ at 1000 K and 1 bar (−1.10 eV for O), so the growth that needs the least of that gas is taken, whether or not it is the best.", "At a charge of 0 the defect can capture a hole from the valence-band top, which frees 1.65 eV. Its luminescence isn't settled, since its levels aren't, so these numbers are only for information. The atoms then move, by 4.3 amu^½ Å in mass-weighted distance, and give 1.19 eV to phonons, so the emission peaks at 0.47 eV. Of that relaxation, 0.13 eV is the correction for the cell's size, mostly for the ions' polarisation beyond it. The motion and its forces are only those within the cell. By the forces that set off that motion, the phonons' mean energy is 24 meV, and so the Huang–Rhys factor is 49. That makes the band 0.40 eV wide at half its height in the cold, and 0.60 eV at 300 K. The two states' parabolas cross 0.05 eV up, which is the classical barrier to capture without light. Any error in HSE06's gap passes into these energies. This capture is at the level (+1/0), 1.65 eV above the valence-band top and 1.62 eV below the conduction-band bottom. That isn't among the levels above, since the state at a charge of 0 misses being stable by 0.29 eV where it comes nearest. In that state, one O atom nearby moves 1.9 Å, into the empty site, and then has 2 O at 1.37 to 1.45 Å, while one other O atom moves 1.4 Å, and 4 atoms have between them formed 3 O–O bonds of 1.37 to 1.46 Å.", "At a charge of −2, −3 and −4 at least one starting structure didn't settle, or rearranged the whole cell, and is left out. At a charge of −4 or above, the vacancy's holes can bond the anions around it in many ways. So further starting structures brought those anions together, or moved one towards the empty site. The most promising new structures, if any, were also relaxed in r²SCAN+rVV10, and count where it finds them clearly lower. A still lower one isn't ruled out. That near the conduction-band bottom, and at so high a charge, (−2/−3) may not lie in the gap at all, given the error of the correction for the cell's size. Not every starting structure settled in the search for a distortion that traps a hole at a charge of −6, so a lower state at a charge of −5 may have been missed.", "The remaining notes are on the crystal's structure and ground state.", "The crystal lies 24 meV per atom above another structure of this formula, in space group P2_1/c."]}, "run_times": {"this_property": ["Our DFT code, r²SCAN single point, 2 runs (16 atoms): 12 s (50 k-points) and 14 s (196 k-points) on 4 vCPUs (Intel Xeon).", "Our DFT code, r²SCAN single point with band energies, 3 runs (16 atoms): from 7 s (50 k-points, bands at 8 k-points) to 12 s (120 k-points, bands at 4 k-points) on 4 vCPUs, summing to 29 s.", "Our DFT code, HSE06 single point with band energies (16 atoms, 50 k-points, bands at 5 k-points): 41 s on 16 vCPUs (AMD EPYC).", "Our DFT code, r²SCAN DFPT Γ-point phonons, permittivity and Born charges with their ground state (16 atoms, 50 k-points, further k-points of its own for the field's response): 2.6 min on 4 vCPUs (Intel Xeon Platinum 8488C).", "pydefect, finite-size charge corrections, 67 runs: 2 to 5 s each on 4 vCPUs, summing to 3.5 min.", "Its runs, timed or not, include those on the perfect crystal, and any on an element, but not those behind its hull of competing phases."]}}